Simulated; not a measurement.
{"formula": "Cs2Ag2PdBr6", "space_group": "C2/m", "property": "electric field gradients and quadrupole couplings", "method": {"name": "r²SCAN+rVV10", "program": "dft", "known_error": "In our tests on 74 crystals, 83 quadrupole couplings of various elements lay typically 10% from the measured ones, and within 25% four times in five, though small ones can be far off."}, "notes": ["The gradients are for atoms at rest. Vzz is the tensor's principal value of largest size. A coupling is the size of eQVzz/h, for the isotope's tabulated quadrupole moment Q (Stone, IAEA, INDC(NDS)-0833, 2021). A site's number counts its element's sites in the structure's order.", "The remaining notes are on the crystal's structure and ground state.", "r²SCAN+rVV10 puts Cu's and Ag's filled d levels too high, so such a compound's gap is typically 1 to 2 eV too narrow, and can close."], "caution": "Some of these results are doubtful; see the notes after them.", "structure": {"cell": {"a": 15.837, "b": 7.481, "c": 5.949, "beta": 97.45}, "sites": [["Cs", "4i", 0.1932, 0, 0.7413], ["Ag", "4i", 0.4736, 0, 0.2444], ["Pd", "2a", 0, 0, 0], ["Br", "4i", 0.315, 0, 0.2838], ["Br", "8j", 0.0816, 0.2279, 0.2305]], "relaxed_in": "r²SCAN+rVV10", "starting_structure": "a calculated one from the Alexandria database"}, "values": {"sites": {"Cs": {"Vzz_1e21_V_per_m2": -4.02, "asymmetry": 0.98, "isotope": "133Cs", "quadrupole_coupling_size_MHz": 0.334, "highest_NQR_line_MHz": 0.064}, "Ag": {"Vzz_1e21_V_per_m2": 13.3, "asymmetry": 0.6}, "Pd": {"Vzz_1e21_V_per_m2": null}, "Br1": {"Vzz_1e21_V_per_m2": 18.6, "asymmetry": 0.01, "Vzz_axis": "along a (towards a neighbouring Ag)", "isotope": "79Br", "quadrupole_coupling_size_MHz": 139, "highest_NQR_line_MHz": 69.4}, "Br2": {"Vzz_1e21_V_per_m2": 32.6, "asymmetry": 0.57, "Vzz_axis": "towards a neighbouring Pd", "isotope": "79Br", "quadrupole_coupling_size_MHz": 243, "highest_NQR_line_MHz": 128}}}, "ground_state": {"method": "r²SCAN+rVV10", "program": "dft", "energy_above_hull_meV_per_atom": 22, "magnetic_order": "none"}, "notes_on_the_results": {"notes": ["In 10²¹ V/m², Vzz comes out as −14.3 (asymmetry 0.03) at Pd. That isn't given as a value, since it's what is left of large parts that cancel, on which our codes have disagreed.", "By Löwdin's projections, Br1's p orbital along the axis of Vzz holds 1.75 electrons, and the two across it 1.86 each on average; Br2's p orbital along the axis of Vzz holds 1.59 electrons, and the two across it 1.87 each on average. These counts move charge from anions to cations, so they compare only between sites with like neighbours, and to about 0.03 electron. In our tests such counts followed large changes of a gradient, but not always those of about 10%.", "Where the asymmetry is near 1, Vzz's sign and axis say little."]}, "run_times": {"this_property": ["r²SCAN+rVV10 single point with electric field gradients (11 atoms, 120 k-points): 14 s on 16 vCPUs (Intel Xeon).", "r²SCAN+rVV10 single point (11 atoms, 120 k-points): 19 s on 16 vCPUs (Intel Xeon).", "Together these used 8.8 vCPU-minutes."]}}